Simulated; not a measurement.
{"formula": "Ge", "space_group": "P4_2/mnm", "property": "band gap", "method": {"name": "HSE06, without phonons or spin–orbit coupling, but for the values that name the coupling", "program": "dft", "known_error": "In our tests on 150 semiconductors to which it gave 1 to 4 eV, HSE06 missed the measured gap by 0.3 eV on average, and was up to about 1 eV too narrow in ionic ones."}, "caution": "The crystal's structure or ground state is in some doubt; see the notes after the results.", "values": {"band_gap_eV": 1.56, "gap_type": "direct", "valence_top_at": "A", "conduction_bottom_at": "A", "least_direct_gap_eV": 1.56, "band_gap_with_spin_orbit_eV": 1.55}, "structure": {"cell": {"a": 5.581, "c": 10.009}, "sites": [["Ge", "4d", 0, 0.5, 0.25], ["Ge", "8j", 0.1562, 0.1562, 0.1237]], "relaxed_in": "r²SCAN", "starting_structure": "a calculated one from the Open Quantum Materials Database"}, "ground_state": {"method": "r²SCAN", "program": "dft", "energy_above_hull_meV_per_atom": 112, "band_gap_eV": 1.22, "magnetic_order": "none"}, "notes_on_the_results": {"notes": ["The gap with spin–orbit coupling is HSE06's, less the 0.01 eV that the coupling takes from the gap in r²SCAN on this structure.", "The remaining notes are on the crystal's structure and ground state.", "Another structure of this formula, a measured one (COD 9011999) in space group Fd-3m, lies 111 meV per atom below the crystal."]}, "run_times": {"this_property": ["HSE06 single point with band energies (12 atoms, 75 k-points, bands at 7 k-points): 60 s on 16 vCPUs (Intel Xeon).", "r²SCAN+SOC single point with band energies (12 atoms, 36 k-points, with a search for the band edges over many further k-points): 14 s on 16 vCPUs (Intel Xeon).", "Together these used 20 vCPU-minutes.", "Of these, the runs added for a study of the band edges with spin–orbit coupling (methods run: r²SCAN+SOC) used 3.7 vCPU-minutes.", "A calculation may also rest on runs that weren't added for it."]}}